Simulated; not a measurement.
{"formula": "FePd", "space_group": "P4/mmm", "property": "core-level shift in X-ray photoemission", "of": {"line": "Fe 2p", "reference": "LaFePO, in space group 129"}, "method": {"name": "r²SCAN without spin–orbit coupling, with a core electron lifted to the Fermi level on one atom in a supercell of 32 atoms, and the valence electrons relaxed (ΔSCF). Our own script subtracts the reference crystal's result", "program": "VASP 6.6.1", "known_error": "Our only tests on magnets were ten lines of Fe, Co, Ni, NiO, Co₃Sn₂S₂, CuBi₂O₄ and VN (to which r²SCAN gives moments), of which divalent Cu's lay 1.5 eV below the measured one, and the others from 0.7 below to 0.4 above, while in ionic oxides without moments most lines were about 1 eV too high."}, "notes": ["A positive shift is a higher binding energy than the reference's. The initial-state part is from the level's depth in the ground state, and the screening part is positive where the hole is screened less well than in the reference. Satellites, vibrations and surfaces are left out.", "The level's depth is from the crystal's own cell, and the screening part from two runs of the supercell with the same settings, with the hole and without. There the hole's atom is a species of its own, and the others may have softer PAW files.", "The reference was calculated at its structure as relaxed in r²SCAN.", "The remaining notes are on the crystal's structure and ground state.", "r²SCAN puts the magnetic metals Cr, Fe and Co too low in energy beside many of their compounds, so one that has been made can seem unstable, most of all where that element is among its competing phases.", "r²SCAN can give a metal moments that are too large, or that the real one lacks, and can choose the wrong order."], "caution": "Some of these results are doubtful; see the notes after them.", "structure": {"cell": {"a": 2.706, "c": 3.738}, "sites": [["Fe", "1a", 0, 0, 0], ["Pd", "1d", 0.5, 0.5, 0.5]], "relaxed_in": "r²SCAN", "starting_structure": "a calculated one from the Materials Project"}, "values": {"binding_energy_from_the_fermi_level_eV": 707.36, "binding_energy_shift_eV": 0.56, "initial_state_part_eV": 0.69, "screening_part_eV": -0.13, "counted_from": "the Fermi level", "reference_counted_from": "the Fermi level"}, "ground_state": {"method": "r²SCAN", "program": "our DFT code", "energy_above_hull_meV_per_atom": 7, "magnetic_order": "ferromagnetic"}, "notes_on_the_results": {"notes": ["The spins were started in the crystal's ferromagnetic order. The reference, LaFePO, is calculated with no moments allowed, so any shift includes what the moments themselves do. The calculated moment on Fe, if it is real, would split the line into a multiplet. That is left out, since the level is averaged over both spins, so a spectrum's tallest peak may lie elsewhere. The hole changes its atom's valence moment from 3.3 to 2.1 μB. A real line then has satellites, and this is the energy of its best screened part."]}, "run_times": {"this_property": ["VASP, r²SCAN ground state with its core levels, 2 runs: 1.8 min (2 atoms, 7,514 k-points, spin-polarised) and 13 min (8 atoms, 648 k-points) on 16 vCPUs (AMD EPYC).", "VASP, r²SCAN ΔSCF core-level binding energy from a ground state and a core-hole run, 2 runs: 23 min (32 atoms, 75 k-points, spin-polarised) and 51 min (64 atoms, 3×3×3 k-mesh) on 16 vCPUs.", "Together these used 24 vCPU-hours.", "Its runs, timed or not, include those on its reference."]}}